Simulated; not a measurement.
{"material": "A free film of polar orthorhombic (Pca2₁) Hf0.5Zr0.5O2 with (001) faces, 6 layers of cations thick, at +3% biaxial strain, bare", "series": ["A free film of polar orthorhombic (Pca2₁) Hf0.5Zr0.5O2 with (001) faces, 6 layers of cations thick, bare. What changes is the strain.", "A free film of a compound in the phase polar orthorhombic (Pca2₁) with (001) faces, 6 layers of cations thick, at +3% biaxial strain, bare. What changes is the compound.", "A free film of Hf0.5Zr0.5O2 with faces that come from the fluorite cube's {100}, 6 layers of cations thick, at +3% biaxial strain, bare. What changes is the phase and its face.", "A free film of polar orthorhombic (Pca2₁) Hf0.5Zr0.5O2 with (001) faces, 6 layers of cations thick, at +3% biaxial strain. What changes is what cancels the polarisation's bound charge."], "method": "Plane-wave PAW DFT in VASP 6.6.1, with static nuclei and a 600 eV cutoff, on a neutral periodic film of Hf6Zr6O24 with 14 Å of vacuum and a dipole correction. It was cut from the crystal's r²SCAN+rVV10 structure (indexed on a cell of 5.249, 5.038 and 5.061 Å at 90.0°, 90.0° and 90.0°), with a face of 5.189 × 5.406 Å at 90.0°. Hf and Zr fill alternate planes, which cross the film. Energies are on a 2×2 k-mesh that is shifted off Γ. Levels are on a 2×2 one with Γ, which can miss a band's edge, and so are HSE06's energies, as differences from r²SCAN+rVV10's. One-shot HSE06 is HSE06's energy and levels on r²SCAN+rVV10's orbitals, without self-consistency. There is no vibrational energy, substrate or electrode. The learned potential PET-MAD, with an electrostatic term of ours, relaxed 414 arrangements of a face on 1 cut between the layers of cations, with the inside held, and then 26 whole films. It also relaxed 10 starts made from the forms that like films take at another thickness or strain, in a smaller cell or in a like compound, or from its own with Hf and Zr exchanged. With steps from PET-MAD, r²SCAN+rVV10 relaxed 4 structures, and this is the lowest. The others ended +0.00, +0.00 and +0.00 eV from it. One that only DFT keeps may have little or no barrier against leaving its phase. No larger cell was searched, and no other phase unless this film or a like one fell into it. Every atom was free, with no symmetry. The other functionals' values are single points on that structure and on its crystal's. By our own marks, a film keeps its phase if at most a twentieth of its middle layers' bonds break, as few are new, and as vectors they lie within 0.35 Å of the crystal's on average. A bond that moves by over 1.2 Å counts as broken.", "known_errors": ["r²SCAN+rVV10's bare surface energies, as means over Wulff shapes, against 17 measured on oxides, nearly all by calorimetry on powders: 28% off on average (our mark is 25%), and 7 are too large in size; the changes between them are 79% off (mark 50%), and 37 of 49 go the right way. This missed our marks. The measurements disagree too: monoclinic ZrO2 has 3.45 J/m² by its heat of solution (Radha et al., 2009), and 1.93 by that of adsorbing water (Drazin and Castro, 2015).", "r²SCAN+rVV10's shifts of the outer atoms, against 18 from diffraction on TiO2, Al2O3, MgO and ZnO: 64% off on average (our mark is 40%), and 12 are too large in size; 16 of 18 have the right sign. This missed our marks.", "The crystals' ionisation energies in HSE06, one-shot or self-consistent, against 9 from photoemission on oxides and GaN: 7% off on average (our mark is 10%), and 3 are too large in size; the changes between them are 71% off (mark 50%), and 24 of 27 go the right way. This missed our marks.", "A search with twice the effort, from another seed, found a lower form, by over 0.02 J/m², in 0 of 40 bare films that keep their phase. The largest gain was 0.00 J/m², or 0% of their mean surface energy.", "The records give the forms so found, but a film with no such start may have missed as much.", "In PBEsol, Quantum ESPRESSO's energies for each area differ from VASP's by 1.1% on average, in 82 of our bare films.", "On average over the 306 of our bare Hf0.5Zr0.5O2 films that had both, one-shot HSE06 differs from self-consistent HSE06 by 0.2% in the energy for each area, +0.05 eV (+0.6%) in the ionisation energy and +0.13 eV (+2.4%) in the gap."], "doubts": ["Some of these results are doubtful; see the notes after them."], "thickness_at_the_crystal's_density_nm": 1.49, "r²SCAN+rVV10_phase": "Of the 42 bonds that its middle has as cut, it has broken 4, and it has made 2 new. As vectors they lie 0.68 Å from the crystal's. The coordination there is 6.7. So it has left its phase, as it was cut. Of the compound's crystals that we calculated, each turned and strained to fit, the nearest to its middle is monoclinic (P2₁/c), with the atoms a root-mean-square 0.08 Å off, and the next is non-polar orthorhombic (Pbcn), at 0.38 Å.", "energies": {"about": "The film's energy over that of its crystal under the same strain, for the area of its two faces, so it's their mean.", "excess_energy_J_per_m2": {"r²SCAN+rVV10": 1.652, "r²SCAN": 1.403, "PBEsol": 1.231, "LDA": 1.393, "one-shot HSE06": 1.222, "HSE06": 1.217, "spread_as_percent_of_the_main_value": 26}, "the_compound's_usual_phase": "monoclinic (P2₁/c)", "the_film's_energy_over_that_phase's_crystal_meV_per_cation": {"r²SCAN+rVV10": 602.4, "r²SCAN": 531.1, "PBEsol": 498.1, "LDA": 576.7, "one-shot HSE06": 502.3, "HSE06": 501.3}, "its_own_crystal's_part_of_that_meV_per_cation": {"r²SCAN+rVV10": 120.3, "r²SCAN": 121.7, "PBEsol": 138.8, "LDA": 170.2, "one-shot HSE06": 145.8, "HSE06": 146.0}}, "r²SCAN+rVV10_stress": {"about": "The film's stress beyond its crystal's, as the mean of its two faces. It's positive where a face would shrink, and x is along the cell's first axis.", "excess_stress_N_per_m": {"xx": -7.57, "yy": -3.47, "xy": -0.06}, "the_crystal's_own_GPa": {"xx": 12.7, "yy": 10.9, "xy": 0.05}}, "r²SCAN+rVV10_polarisation": {"the_crystal's_bound_charge_by_formal_charges": "0.80 e on each face of the cell (46 μC/cm²), positive on the bottom"}, "levels_eV": {"the_top's_vacuum_over_the_bottom's": {"r²SCAN+rVV10": 0.0, "r²SCAN": 0.0, "PBEsol": 0.0, "LDA": 0.0, "HSE06": 0.0}, "about_the_edges": "Against the vacuum beside each face. The film's own edges are its last filled and first empty levels, wherever in the film they lie.", "the_film's_own_edges": {"r²SCAN+rVV10": {"top": {"ionisation_energy": 7.59, "electron_affinity": 3.64}, "bottom": {"ionisation_energy": 7.6, "electron_affinity": 3.64}, "gap": 3.95}, "one-shot HSE06": {"top": {"ionisation_energy": 8.33, "electron_affinity": 3.2}, "bottom": {"ionisation_energy": 8.33, "electron_affinity": 3.2}, "gap": 5.13}, "HSE06": {"top": {"ionisation_energy": 8.31, "electron_affinity": 3.31}, "bottom": {"ionisation_energy": 8.31, "electron_affinity": 3.31}, "gap": 5.0}}}, "r²SCAN+rVV10_structure": {"about": "Coordinations are Hoppe's effective ones, with their weighted bond lengths. An anion's charge is Bader's, with its hydrogens'. A face's anions are those down to 1.2 Å under its outer layer of cations.", "space_group_within_0.05_A": "P2_1", "its_cut_leaves_two_like_faces": false, "the_crystal": {"coordination": 6.5, "bond_A": 2.153, "bader_charge_e": 2.67, "anions": ["4 O on 3 cations at 2.13 Å, -1.33 e", "4 O on 4 cations at 2.22 Å, -1.34 e"]}, "layers_of_cations_from_the_top": {"coordination": [5.1, 6.6, 6.7, 6.7, 6.6, 5.1], "bond_A": [2.08, 2.135, 2.139, 2.139, 2.135, 2.08], "bader_charge_e": [2.58, 2.65, 2.66, 2.66, 2.65, 2.58]}, "spacings_between_them_A": [2.191, 2.785, 2.235, 2.784, 2.191], "their_changes_from_the_crystal's_percent": [-12.0, 11.9, -10.2, 11.8, -12.0], "each_face's_anions_and_any_foreign_ones_inside": {"top": ["2 O on 2 cations at 1.97 Å, -1.21 e", "2 O on 4 cations at 2.26 Å, -1.39 e"], "bottom": ["2 O on 2 cations at 1.97 Å, -1.21 e", "2 O on 4 cations at 2.26 Å, -1.39 e"]}, "cell_A": [[5.189, 0.0, 0.0], [-0.002, 5.406, 0.0], [0.0, 0.0, 28.3]], "fractional_positions": {"O": "0.4524 0.6251 0.7521; 0.5645 0.1237 0.7517; 0.9900 0.5949 0.6890; 0.0095 0.0884 0.6889; 0.5062 0.5586 0.6645; 0.4931 0.0544 0.6643; 0.0795 0.4970 0.6010; 0.9259 0.9947 0.6004; 0.4231 0.8157 0.5768; 0.5836 0.3141 0.5761; 0.9922 0.7521 0.5096; 0.0076 0.2475 0.5095; 0.5076 0.7189 0.4905; 0.4920 0.2143 0.4904; 0.0834 0.6522 0.4238; 0.9229 0.1504 0.4232; 0.4260 0.9712 0.3996; 0.5796 0.4691 0.3990; 0.9930 0.9114 0.3357; 0.0062 0.4072 0.3355; 0.5094 0.8773 0.3111; 0.4900 0.3707 0.3110; 0.0642 0.8421 0.2483; 0.9521 0.3405 0.2479", "Zr": "0.3268 0.3324 0.7170; 0.8027 0.3186 0.6379; 0.2974 0.4889 0.5395; 0.7974 0.4775 0.4604; 0.3027 0.6472 0.3621; 0.8266 0.6331 0.2830", "Hf": "0.6819 0.8322 0.7136; 0.2003 0.8185 0.6378; 0.7049 0.9892 0.5394; 0.2049 0.9772 0.4606; 0.7003 0.1474 0.3622; 0.1818 0.1336 0.2864"}}, "notes_on_the_results": {"doubts": ["This film has left the phase that it was cut from, so its values are those of what it became, and its energy for each area isn't that phase's surface energy. "]}, "run_times": ["a crystal's r²SCAN+rVV10 relaxation in VASP, with steps from PET-MAD, 7 runs (12 to 24 atoms): 219 to 776 s each on 16 vCPUs (AMD EPYC, Intel Xeon).", "a search of the faces with the learned potential PET-MAD, 2 runs (36 atoms): 242 to 327 s each on 16 vCPUs (AMD EPYC, Intel Xeon).", "a film's r²SCAN+rVV10 relaxation in VASP, with steps from PET-MAD, 9 runs (36 atoms): 528 to 3,960 s each on 16 vCPUs (AMD EPYC, Intel Xeon).", "relaxations with the learned potential PET-MAD, 2 runs (36 atoms): 39 to 70 s each on 8 vCPUs (AMD EPYC, Intel Xeon).", "a film's single points in VASP, in r²SCAN+rVV10, r²SCAN, PBEsol and the LDA, with Bader's charges by critic2 (36 atoms): 725 s on 16 vCPUs (Intel Xeon).", "a film's one-shot HSE06 single point in VASP, after one in r²SCAN+rVV10 (36 atoms): 655 s on 16 vCPUs (AMD EPYC).", "a film's HSE06 single point in VASP, after one in r²SCAN+rVV10 (36 atoms): 2,004 s on 32 vCPUs (AMD EPYC).", "a crystal's single points in VASP, in r²SCAN+rVV10, r²SCAN, PBEsol and the LDA, with Bader's charges by critic2, 2 runs (12 atoms): 163 to 192 s each on 8 vCPUs (AMD EPYC).", "a crystal's one-shot HSE06 single point in VASP, after one in r²SCAN+rVV10, 4 runs (12 atoms): 109 to 210 s each on 8 vCPUs (AMD EPYC).", "a crystal's HSE06 single point in VASP, after one in r²SCAN+rVV10, 2 runs (12 atoms): 576 to 863 s each on 16 vCPUs (AMD EPYC, Intel Xeon).", "a crystal's single points in VASP, in r²SCAN+rVV10, r²SCAN, PBEsol and the LDA, with Bader's charges by critic2, 2 runs (12 atoms): 215 to 322 s each on 16 vCPUs (AMD EPYC).", "a crystal's HSE06 single point in VASP, after one in r²SCAN+rVV10, 2 runs (12 atoms): 929 to 1,308 s each on 32 vCPUs (AMD EPYC)."]}